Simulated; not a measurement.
{"step": "W(OH)* → W* + OH*", "face": "tetragonal WSi₂(112)", "about": "Part of a network of reactions for the thermal atomic layer deposition of WSi2 on itself. The slab was cut from the crystal at rev-vdW-DF2's lattice (a = 3.226, c = 7.858 Å), and is 8.4 Å thick, with its lowest 57% of atoms held and Si outermost. In rev-vdW-DF2 it had the lowest surface energy of 19 endings of 9 low-index faces that aren't polar, each in its smallest cell, at chemical potentials midway between those of the film's equilibria with its two neighbouring solids. In rev-vdW-DF2's tests of this slab with Cl, CO and an adatom, a finer k-mesh than the energies' moved an energy of adsorption by up to 0.005 eV (0.3%), a wider cell (where the site was the same) by 0.04 eV (2.4%), and more held layers by 0.09 eV (5.5%), where the percentages are of those energies' mean size. Its outer atoms shift off their symmetric places, in patterns that lie within 0.02 eV a cell of one another. The film is taken to be this form of the crystal, though it may grow in another, or be amorphous.", "method": "Plane-wave PAW DFT in our DFT code. rev-vdW-DF2 made the structures and vibrations, from starts that learned potentials proposed, and r²SCAN+rVV10, optB88-vdW and RPBE are single points on those structures. optB88-vdW is close kin to rev-vdW-DF2, so their agreement shows little, and RPBE has no dispersion, so it binds large fragments too weakly. A star marks what is adsorbed. Each fragment is alone in its cell on a clean face, where a film that grows is crowded and rough. Energies are electronic, with no zero-point energy unless they say so. The slab is W24Si60, with its lowest 48 atoms held, in a cell of 1.24 nm² by 25 Å, with a dipole correction. Its k-mesh is 2×2 shifted for structures and 3×3 for energies, which are extrapolated from a Gaussian smearing of 0.2 eV. Each energy had a search for lower electronic states. rev-vdW-DF2's also tested for a magnet, and the other methods have spin only where it found one. Wavenumbers are with the slab held still, so by the reduced mass the stretch of a bond to one of its atoms is too low, by up to about half where that atom is much the lighter. Reactants and products are each at their lowest found, and apart, from runs that aren't among those timed here. Atoms count as bonded within 1.22 times the sum of their covalent radii plus 0.1 Å, and hollows of different stacking aren't told apart.", "search": "The learned potential PET-MAD began 18 scans and 40 guesses with the bonds half made, and refined the lowest, which it also tried at 24 other places. Another learned potential climbed from 32 copies of the lowest tops. DFT tried 3 of the lowest paths, and a lower one may exist. Moves between sites and conformers are taken to be faster than the step. One calculator jumped between all these structures, which is the likely cause of any warning on its trajectory's energy.", "known_errors": ["Against 15 barriers of small molecules on Ru, Rh, Ir and NiAl, derived from measurements (three are those of functionals that match molecular beams, one of them RPBE), the mean absolute error was 0.41 eV (46% of the mean size) in rev-vdW-DF2, 0.50 (55%) in r²SCAN+rVV10, 0.35 (39%) in optB88-vdW and 0.16 (18%) in RPBE. On average rev-vdW-DF2 put the 7 from the gas 0.56 eV (77%) too low, the 5 splittings on the surface 0.29 eV (31%) too low and the 3 recombinations 0.28 eV (22%) too high. In rev-vdW-DF2, 29 differences between them of over 0.2 eV (0.87 on average) were 58% off, and 86% had the right sign. So rev-vdW-DF2 missed our pass mark (0.2 eV and 25%, with differences under 50% off and 85% right in sign). RPBE met it. Trends between faces are barely tested. No measured case had a halogen, a precursor or a large ligand, or was on Mo or a silicide.", "In all 26 whole reactions that were checked against tabulated enthalpies (of metal halides, carbonyls and RuO₄), all four methods put the way from the gaseous precursor to the film too far uphill, by a mean 1.6 to 1.9 eV a molecule (47% to 57% of the mean size). Their spread doesn't show this error, and how it's shared among the steps is unknown.", "A random 162 steps were searched again on PET-MAD alone, about three times as hard and from another seed. In rev-vdW-DF2 its top was over 0.1 eV lower (about 14% of a typical barrier) in 24, and that much higher in 11. Only 10 of the lower ones were converged saddles that lead to the products, and those were at most 0.5 eV lower.", "As a test of the program alone, VASP made r²SCAN+rVV10 single points on the same structures for 1099 steps of smaller fragments without spin. Its barriers differed from our DFT code's by a mean 0.004 eV (0.6% of their mean size), and by at most 0.03."], "outcome": "The top is a saddle that was converged on DFT's forces, with a negative curvature along its mode. DFT relaxations from its two sides gave the structures before and after it. Those could stop at 0.05 eV/Å, so either may be a shelf and no true minimum.", "top_above_the_reactants_eV": {"rev-vdW-DF2": 1.78, "r²SCAN+rVV10": 2.01, "optB88-vdW": 1.73, "RPBE": 1.95, "range": "0.28 eV, 15% of their mean size (0.28 eV without RPBE)"}, "reaction_energy_eV": {"rev-vdW-DF2": 0.59, "r²SCAN+rVV10": 0.62, "optB88-vdW": 0.57, "RPBE": 0.64, "range": "0.07 eV, 12% of their mean size (0.05 eV without RPBE)", "signs": "agree"}, "rates": {"about": "By transition-state theory, at kT/h over the highest in free energy of the top and the two sides, with no tunnelling, diffusion or count of equivalent paths. Where two fragments meet, a constant is per site, and is to be multiplied by both coverages. The adsorbate's atoms vibrate harmonically on a rigid slab, with imaginary modes and those under 50 cm⁻¹ raised to that, which understates the entropy of what is loosely bound.", "°C": [200, 300, 400], "forward": {"rev-vdW-DF2_zero_point_change_to_the_top_eV": -0.01, "rev-vdW-DF2_prefactor_over_the_top_at_300_°C_per_s": "2.2e+12", "log10_rate_constant_per_s": {"rev-vdW-DF2": [-6.6, -3.3, -0.9], "r²SCAN+rVV10": [-9.0, -5.3, -2.6], "optB88-vdW": [-6.0, -2.8, -0.6], "RPBE": [-8.4, -4.7, -2.2], "range": [3.0, 2.5, 2.0], "range_without_RPBE": [3.0, 2.5, 2.0]}}, "backward": {"rev-vdW-DF2_zero_point_change_to_the_top_eV": -0.04, "rev-vdW-DF2_prefactor_over_the_top_at_300_°C_per_s": "7.1e+12", "log10_rate_constant_per_s": {"rev-vdW-DF2": [0.6, 2.7, 4.3], "r²SCAN+rVV10": [-1.6, 0.9, 2.7], "optB88-vdW": [0.9, 3.0, 4.5], "RPBE": [-0.7, 1.7, 3.4], "range": [2.5, 2.1, 1.8], "range_without_RPBE": [2.5, 2.1, 1.8]}}}, "in_rev-vdW-DF2": {"apart": {"W(OH)*": "W to 5 Si and 2 W", "W*": "W to 5 Si and 2 W", "OH*": "O to 1 Si"}, "along_the_path": {"before": {"eV_against_the_top_on_the_structures_mesh": -1.8, "parting_W1–O2_Å": 1.88, "bonded": "W to 5 Si and 2 W"}, "top": {"eV_against_the_top_on_the_structures_mesh": 0.0, "parting_W1–O2_Å": 2.27, "bonded": "W to 5 Si and 2 W; O to 1 Si"}, "after": {"eV_against_the_top_on_the_structures_mesh": -1.15, "parting_W1–O2_Å": 4.38, "bonded": "W to 5 Si and 2 W; O to 1 Si"}}, "at_the_top": {"bonds_to_the_slab_Å": {"W1–Si(s)": [2.43, 2.49, 2.49, 2.65, 2.74], "W1–W(s)": [2.69, 3.36], "O2–Si(s)": [2.13]}, "own_bonds_Å": {"W1–O2": 2.27, "O2–H3": 0.98}, "bader_charge_e": -0.34, "bader_charges_e": {"W1": 0.33, "O2": -1.21, "H3": 0.54}, "work_function_eV": {"clean": 4.63, "with_it": 4.33}, "d_band_centre_of_the_bonded_atoms_when_clean_eV": -0.31, "largest_move_of_a_slab_atom_Å": 0.54, "wavenumbers_cm-1": "192i 90 131 146 154 242 370 821 3594", "structure_Å": "W1 0.00 0.00 0.58; O2 1.89 0.59 1.69; H3 1.85 1.15 2.49; Si(s) -0.51 0.12 -1.86; W(s) -1.26 2.57 -1.18; W(s) 1.88 -0.65 -1.23; Si(s) -1.98 -1.55 -0.50; Si(s) 1.12 1.89 -0.59; Si(s) -2.51 0.76 0.15; Si(s) 0.32 -2.39 0.25; Si(s) 3.29 1.09 0.17"}}, "run_times": ["a search for a fragment's poses with the learned potential PET-MAD (87 atoms): 177 s on 16 vCPUs (AMD EPYC).", "a search for a step's saddles with the learned potential PET-MAD (87 atoms): 1,708 s on 16 vCPUs (AMD EPYC).", "rev-vdW-DF2 search for a saddle and its ends in our DFT code, with the learned potential PET-MAD choosing the steps (87 atoms): 2,079 s on 16 vCPUs (AMD EPYC).", "rev-vdW-DF2 relaxation of a slab in our DFT code (84 atoms): 26 s on 16 vCPUs (AMD EPYC).", "rev-vdW-DF2 single point on a slab in our DFT code, with a search for lower electronic states, 3 runs (84 to 87 atoms): 16 to 241 s each on 16 vCPUs (AMD EPYC).", "r²SCAN+rVV10 single point on a slab in our DFT code, with a search for lower electronic states, 2 runs (84 to 87 atoms): 82 to 101 s each on 16 vCPUs (AMD EPYC).", "optB88-vdW single point on a slab in our DFT code, with a search for lower electronic states, 2 runs (84 to 87 atoms): 29 to 34 s each on 16 vCPUs (AMD EPYC).", "RPBE single point on a slab in our DFT code, with a search for lower electronic states, 2 runs (84 to 87 atoms): 19 to 27 s each on 16 vCPUs (AMD EPYC).", "searches for saddles and their ends with a learned potential, and not DFT (87 atoms): 44 s on one shared H100.", "rev-vdW-DF2 force constants of an adsorbate by finite differences in our DFT code (87 atoms): 239 s on 16 vCPUs (AMD EPYC)."]}